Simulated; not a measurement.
{"formula": "Sc7Rh2Se2", "space_group": "Imm2", "property": "electric field gradients and quadrupole couplings", "method": {"name": "r²SCAN", "program": "dft", "known_error": "In our tests on 74 crystals, 83 quadrupole couplings of various elements lay typically 10% from the measured ones, and within 25% four times in five, though small ones can be far off."}, "notes": ["The gradients are for atoms at rest. Vzz is the tensor's principal value of largest size. A coupling is the size of eQVzz/h, for the isotope's tabulated quadrupole moment Q (Stone, IAEA, INDC(NDS)-0833, 2021). A site's number counts its element's sites in the structure's order."], "caution": "Some of these results are doubtful; see the notes after them.", "values": {"sites": {"Sc1": {"Vzz_1e21_V_per_m2": 3.02, "asymmetry": 0.35, "Vzz_axis": "along c (towards a neighbouring Se)", "isotope": "45Sc", "quadrupole_coupling_size_MHz": 16.0, "highest_NQR_line_MHz": 3.4}, "Sc2": {"Vzz_1e21_V_per_m2": 2.45, "asymmetry": 0.52, "Vzz_axis": "at 89° to its shortest bond (to Rh)", "isotope": "45Sc", "quadrupole_coupling_size_MHz": 13.0, "highest_NQR_line_MHz": 2.71}, "Sc3": {"Vzz_1e21_V_per_m2": 2.04, "asymmetry": 0.15, "Vzz_axis": "towards a neighbouring Se", "isotope": "45Sc", "quadrupole_coupling_size_MHz": 10.9, "highest_NQR_line_MHz": 2.32}, "Sc4": {"Vzz_1e21_V_per_m2": 0.71, "asymmetry": 0.73, "Vzz_axis": "along b", "isotope": "45Sc", "quadrupole_coupling_size_MHz": 3.79, "highest_NQR_line_MHz": 0.765}, "Rh": {"Vzz_1e21_V_per_m2": 13.7, "asymmetry": 0.92}, "Se1": {"Vzz_1e21_V_per_m2": -5.28, "asymmetry": 0.52}, "Se2": {"Vzz_1e21_V_per_m2": 0.52, "asymmetry": 0.75}}}, "structure": {"cell": {"a": 3.655, "b": 14.118, "c": 8.634}, "sites": [["Sc", "2a", 0, 0, 0], ["Sc", "4d", 0, 0.1235, 0.4091], ["Sc", "4d", 0, 0.3182, 0.6261], ["Sc", "4d", 0, 0.3607, 0.2552], ["Rh", "4d", 0, 0.2383, 0.9331], ["Se", "2a", 0, 0, 0.6584], ["Se", "2b", 0, 0.5, 0.7557]], "relaxed_in": "r²SCAN", "starting_structure": "a calculated one, made by putting other elements into a structure from the Materials Project or the Crystallography Open Database and relaxing it with the learned potential PET-OMat"}, "ground_state": {"method": "r²SCAN", "program": "dft", "energy_above_hull_meV_per_atom": 0, "magnetic_order": "none"}, "notes_on_the_results": {"notes": ["At Rh, Se1 and Se2, a coarser mesh of k-points may change the gradient by up to a quarter, or by 0.04 × 10²¹ V/m² where it is small.", "Where the asymmetry is near 1, Vzz's sign and axis say little."]}, "run_times": {"this_property": ["r²SCAN single point with electric field gradients (11 atoms, 864 k-points): 27 s on 16 vCPUs (AMD EPYC).", "r²SCAN single point with electric field gradients (11 atoms, 432 k-points): 54 s on 4 vCPUs (AMD EPYC).", "Together these used 11 vCPU-minutes."]}}